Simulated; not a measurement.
{"formula": "TaW2Mo", "space_group": "Immm", "property": "plasma frequency and Fermi velocity", "method": {"name": "r²SCAN", "program": "The DFT code and BoltzTraP2 26.3.1", "known_error": "In our tests on 28 metals, its plasma frequencies missed the measured ones by 13% in the median and were mostly too high, most of all in the magnets Fe and FeSn, at 1.7 and 2.6 times the measured."}, "notes": ["BoltzTraP2 interpolated the bands from 3775 irreducible k-points. The sums over the Fermi surface are at 300 K, without spin–orbit coupling. The plasma frequency is Drude's, unscreened. All electrons are taken to have one mean free path λ, which isn't calculated. Correlations that make electrons heavier are left out."], "structure": {"cell": {"a": 3.189, "b": 4.493, "c": 9.076}, "sites": [["Ta", "2a", 0, 0, 0], ["W", "4j", 0.5, 0, 0.2541], ["Mo", "2c", 0.5, 0.5, 0]], "relaxed_in": "r²SCAN", "starting_structure": "a calculated one from the Alexandria database"}, "values": {"plasma_frequency_eV": 6.73, "rms_fermi_velocity_1e5_m_per_s": 8.68, "resistivity_times_mean_free_path_1e-16_ohm_m2": 9.96, "lowest_plasma_frequency_eV": 6.55, "highest_plasma_frequency_eV": 6.85, "resistivity_times_mean_free_path_along_best_axis_1e-16_ohm_m2": 9.72, "resistivity_times_mean_free_path_along_worst_axis_1e-16_ohm_m2": 10.5}, "ground_state": {"method": "r²SCAN", "program": "dft", "energy_above_hull_meV_per_atom": 6, "magnetic_order": "none"}, "notes_on_the_results": {"notes": ["The plasma frequency is 6.85 eV along b, 6.78 along a and 6.55 along c, with a root mean square of 6.73. On their own k-mesh, these sums have 0.37 states per eV and atom at the Fermi level.", "The resistivity times λ is 9.72 × 10⁻¹⁶ Ω m² along b, 9.74 along a and 10.5 along c, with a harmonic mean of 9.96."]}, "run_times": {"this_property": ["r²SCAN single point with band energies, 5 runs (4 atoms, 648 k-points): from 13 s (bands at 192 k-points) to 19 s (bands at 520 k-points) on 4 vCPUs, summing to 84 s.", "r²SCAN single point with band energies, 3 runs (4 atoms, 648 k-points): from 9 s (bands at 1,331 k-points) to 15 s (bands at 1,887 k-points) on 16 vCPUs (AMD EPYC), summing to 35 s.", "BoltzTraP2, band interpolation and Boltzmann transport, 3 runs (4 atoms): from 12 s (5 bands, 192 irreducible k-points) to 17 s (6 bands, 1,331 irreducible k-points) on 4 vCPUs (AMD EPYC), summing to 41 s.", "BoltzTraP2, band interpolation and Boltzmann transport (4 atoms, 6 bands, 3,775 irreducible k-points): 50 s on 32 vCPUs (Intel Xeon).", "Together these used 44 vCPU-minutes."]}}